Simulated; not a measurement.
{"title": "GeH₄(g) + H* → GeH₃* + H₂(g), at a surface Al atom on H-covered AlN(0001)", "sort": "exchange with a surface group", "process": "epitaxy on AlN from the vapour, or its doping, pretreatment or contamination", "equation": "GeH₄(g) + H* → GeH₃* + H₂(g)", "surface": "H-covered AlN(0001): the face that ends in Al. Three top atoms in four bear H. The site is a surface Al atom. In the equation, * marks a group on the surface.", "molecules": ["germane"], "series": [{"series": "exchange with a surface group, as the reaction changes (crystal: AlN; face: (0001); cover of the other sites: H; at a surface Al atom, with one top atom in four uncovered)", "what_changes": "the reaction", "here": "GeH₄(g) + H* → GeH₃* + H₂(g)"}, {"series": "exchange with a surface group, as the crystal changes (reaction: GeH₄(g) + H* → GeH₃* + H₂(g); face: (0001); cover of the other sites: H)", "what_changes": "the crystal", "here": "AlN, at a surface Al atom, with one top atom in four uncovered"}, {"series": "exchange with a surface group, as the face changes (reaction: GeH₄(g) + H* → GeH₃* + H₂(g); crystal: AlN; cover of the other sites: H)", "what_changes": "the face", "here": "(0001), at a surface Al atom, with one top atom in four uncovered"}], "method": {"slab": "The slab has 8 atomic layers, and was built at the bulk's r²SCAN+rVV10 lattice constants. Its lowest two layers are held, as is the underside's ending of H on three dangling bonds in four and BF₃ on the fourth. The top's reconstruction and cover were chosen, and weren't tested against others. For this record DFT relaxed all but the 45 held atoms of the slab's 126 (Al₄₈B₃N₄₈H₁₈F₉), in a periodic cell of 10.75 by 10.75 Å at 120° (1.00 nm²) that is 27.5 Å high.", "dft": "Plane-wave PAW DFT in our DFT code, with a cutoff of 570 eV (around which the plane waves fade out), a 2×2 mesh of k-points shifted from Γ by 0.5 and 0.5 of a step, Gaussian smearing of 0.02 eV and a dipole correction. Each gas is one molecule in a box, at the same cutoff. Structures were converged on r²SCAN+rVV10's own forces, to 0.03 eV/Å unless a doubt says otherwise, by our optimiser, in which a learned potential only chooses the next point. Each energy is then a single point with a search for lower electronic states, magnetic ones included. The values in HSE06-D3(BJ), rev-vdW-DF2, RPBE and ωB97M-V are such single points on r²SCAN+rVV10's structures, and not those methods' own minima or saddles. RPBE has no dispersion term, so can put a state that dispersion binds, as it does a large adsorbed molecule, far too high.", "search": "Paths were searched with the potential PET-MAD (PET-MAD-S 1.6, learned from r²SCAN without spin), with D3(BJ) added. From 2 choices of reacting atoms it relaxed 110 poses with the bonds half made, tried to climb from 19 of them to saddles, and drove the bonds from 10 other starts, and found 18 paths, repeats included. The choices were of these sorts: the molecule's H atom bonds to the surface group's H atom, and the rest of the molecule stays on the surface; the molecule's Ge atom gives one of its own H atoms to the leaving group, and takes the surface's. 2 of the lowest paths were then tried in DFT. The record gives one that runs downhill from the gas if there is one, and otherwise the lowest, preferring those without side reactions. Each saddle has a negative curvature in DFT, and was followed down on both sides. A lower path, or another reaction altogether, may exist. Any barrier between the gas and the path's start wasn't searched for in DFT.", "zero_point_terms": "They are harmonic, from the vibrations of 10 atoms at and around the reacting bonds, with all the others held. Each is for r²SCAN+rVV10's own states, and needn't suit a method whose value is between others.", "warnings": "The optimiser's points go through the program's interface for dynamics, which can warn of a trajectory's energy whenever the search jumps to an unrelated structure. A real change of electronic state at a given structure shows against its single point, and is then listed as a doubt."}, "known_errors": ["This sort of step hasn't been checked against measurements. Where 17 of our saddles' energies from the gas were set against experiments, mostly for small molecules on silicon and metals, r²SCAN+rVV10 was off by 0.38 eV on average (70% of their mean size), and too low in 16. On the same structures the error was 0.30 eV (55%) in rev-vdW-DF2, 0.28 eV (51%) in RPBE.", "In 94 random steps of this kind, a second search with two to four times the tries found a path more than 0.1 eV lower, or one with no barrier, in 6, where barriers averaged 1.0 eV. Six slower ones hadn't ended, and neither search can find a mechanism that wasn't among its routes.", "On our structures, mostly of non-metals, VASP's single points repeated 133 of r²SCAN+rVV10's barriers to 0.008 eV on average (1% of their mean size), and 159 reaction energies to 0.012 eV (1%). A finer k-mesh moved such values by under 0.01 eV on average (under 1%), and by 0.17 eV at most.", "Energies are electronic ones, extrapolated to no smearing, with no zero-point, thermal or entropy terms and no spin–orbit coupling. They hold for this slab and coverage, and the slab's size wasn't varied for this case."], "reacting_bonds": {"site_and_mechanism": "the molecule's H atom bonds to the surface group's H atom, and the rest of the molecule stays on the surface", "bonds_to_form": ["H128–H125"], "bonds_to_break": ["Ge127–H128", "Al6–H125"], "pairs_that_the_search_drew_together": ["Ge127–Al6"]}, "outcome": "Two saddles were found on the path.", "values": [{"quantity": "barrier", "definition": "The energy of saddle 1 less that of the path's start. It's the path's largest rise from a minimum to a later saddle.", "eV": {"r²SCAN+rVV10": 0.95, "HSE06-D3(BJ)": 0.95, "rev-vdW-DF2": 0.94, "RPBE": 1.02, "ωB97M-V": 1.29}, "agreement": "The slab's 4 methods with dispersion span 0.35 eV, or 37% of r²SCAN+rVV10's value.", "zero_point_term_to_add_eV": {"r²SCAN+rVV10": -0.05}}, {"quantity": "saddle's energy from the gas", "definition": "The energy of saddle 1 less that of the reactants apart. It's negative where the saddle lies below the gas's level.", "eV": {"r²SCAN+rVV10": -0.01, "HSE06-D3(BJ)": -0.12, "rev-vdW-DF2": 0.05, "RPBE": 0.65, "ωB97M-V": 0.29}, "agreement": "The slab's 4 methods with dispersion disagree on the sign, and span 0.41 eV.", "zero_point_term_to_add_eV": {"r²SCAN+rVV10": -0.02}}, {"quantity": "reverse barrier", "definition": "The energy of saddle 1 less that of the path's end. It's the largest such rise on the way back from the path's end.", "eV": {"r²SCAN+rVV10": 1.17, "HSE06-D3(BJ)": 1.25, "rev-vdW-DF2": 1.16, "RPBE": 1.14, "ωB97M-V": 1.46}, "agreement": "The slab's 4 methods with dispersion span 0.30 eV, or 26% of r²SCAN+rVV10's value.", "zero_point_term_to_add_eV": {"r²SCAN+rVV10": -0.05}}, {"quantity": "adsorption energy", "definition": "The energy of the path's start less that of the reactants apart. It's negative where the gas binds, before it reacts. Only places near the reacting sites were searched.", "eV": {"r²SCAN+rVV10": -0.96, "HSE06-D3(BJ)": -1.07, "rev-vdW-DF2": -0.89, "RPBE": -0.37, "ωB97M-V": -1.0}, "agreement": "The slab's 4 methods with dispersion agree on the sign, and span 0.18 eV, or 19% of r²SCAN+rVV10's value. RPBE, without dispersion, has the same sign as r²SCAN+rVV10.", "zero_point_term_to_add_eV": {"r²SCAN+rVV10": 0.03}}, {"quantity": "reaction energy", "definition": "The energy of the products apart less that of the reactants apart. It's negative where the step releases energy. The surface after was relaxed from this path's end, and may not be in its lowest form.", "eV": {"r²SCAN+rVV10": -0.77, "HSE06-D3(BJ)": -0.92, "rev-vdW-DF2": -0.77, "RPBE": -0.36, "ωB97M-V": -0.76}, "agreement": "The slab's 4 methods with dispersion agree on the sign, and span 0.16 eV, or 21% of r²SCAN+rVV10's value. RPBE, without dispersion, has the same sign as r²SCAN+rVV10.", "zero_point_term_to_add_eV": {"r²SCAN+rVV10": -0.09}}, {"quantity": "reaction energy before anything leaves", "definition": "The energy of the path's end less that of the reactants apart.", "eV": {"r²SCAN+rVV10": -1.19, "HSE06-D3(BJ)": -1.36, "rev-vdW-DF2": -1.11, "RPBE": -0.49, "ωB97M-V": -1.17}, "agreement": "The slab's 4 methods with dispersion agree on the sign, and span 0.25 eV, or 21% of r²SCAN+rVV10's value. RPBE, without dispersion, has the same sign as r²SCAN+rVV10.", "zero_point_term_to_add_eV": {"r²SCAN+rVV10": 0.04}}, {"quantity": "desorption energy of what leaves", "definition": "The energy of the products apart less that of the path's end. It includes the surface's relaxation afterwards, and no barrier to it was searched for.", "eV": {"r²SCAN+rVV10": 0.41, "HSE06-D3(BJ)": 0.44, "rev-vdW-DF2": 0.33, "RPBE": 0.13, "ωB97M-V": 0.42}, "agreement": "The slab's 4 methods with dispersion agree on the sign, and span 0.11 eV, or 27% of r²SCAN+rVV10's value. RPBE, without dispersion, has the same sign as r²SCAN+rVV10.", "zero_point_term_to_add_eV": {"r²SCAN+rVV10": -0.12}}], "rate_constants": {"about": "log₁₀ of rates in s⁻¹ over one saddle at one site, by harmonic transition-state theory. Each takes its method's energies, and r²SCAN+rVV10's quantum vibrations of the atoms that the zero-point terms cover, with those under 50 cm⁻¹ raised to that. The spread is that of the methods with dispersion. It isn't the whole error, since tunnelling, other paths, anharmonic motion and the other atoms' entropy are left out. None is given where a barrier is too low for the theory, or from a molecule that the method binds by under 3kT. They haven't been checked against measurements, and aren't rates of growth or etching.", "tables": [{"of": "From the gas over saddle 1. It's for a free site and an ideal gas at 1 Torr, and holds while adsorbed molecules mostly desorb again. None is given where they would mostly fill the site.", "rates": [{"celsius": 1100, "log10_per_second": {"r²SCAN+rVV10": 3.1, "HSE06-D3(BJ)": 3.5, "rev-vdW-DF2": 2.9, "RPBE": 0.7, "ωB97M-V": 2.0}, "spread_in_decades": 1.5}, {"celsius": 1350, "log10_per_second": {"r²SCAN+rVV10": 3.2, "HSE06-D3(BJ)": 3.5, "rev-vdW-DF2": 3.0, "RPBE": 1.2, "ωB97M-V": 2.3}, "spread_in_decades": 1.2}, {"celsius": 1600, "log10_per_second": {"r²SCAN+rVV10": 3.3, "HSE06-D3(BJ)": 3.6, "rev-vdW-DF2": 3.1, "RPBE": 1.6, "ωB97M-V": 2.5}, "spread_in_decades": 1.1}]}, {"of": "From the path's start over saddle 1. The molecule can desorb instead, so this doesn't rank gases by how readily they react.", "rates": [{"celsius": 1100, "log10_per_second": {"r²SCAN+rVV10": 8.7, "HSE06-D3(BJ)": 8.7, "rev-vdW-DF2": 8.7, "RPBE": null, "ωB97M-V": 7.4}, "spread_in_decades": 1.3}, {"celsius": 1350, "log10_per_second": {"r²SCAN+rVV10": 9.2, "HSE06-D3(BJ)": 9.2, "rev-vdW-DF2": 9.2, "RPBE": null, "ωB97M-V": 8.1}, "spread_in_decades": 1.1}, {"celsius": 1600, "log10_per_second": {"r²SCAN+rVV10": 9.6, "HSE06-D3(BJ)": 9.6, "rev-vdW-DF2": 9.6, "RPBE": null, "ωB97M-V": 8.7}, "spread_in_decades": 0.9}]}]}, "states": {"about": "All of these are r²SCAN+rVV10's, unless a key names another method. An atom's number is its place in the cell, and a bonded neighbour is any atom within about 1.3 times the sum of the covalent radii, which at a saddle can be a mere contact. Energies count from the surface before the step, with any arriving gas far away. An imaginary wavenumber is from DFT's curvature along a direction that the optimiser's model gave, so its size is a lower limit. Stiff vibrations are the harmonic ones above 1300 cm⁻¹, of the atoms around the reacting bonds alone. A slab's gap and edges are those of the whole thin slab at its k-points, surface states and underside included, so they aren't the material's own. Those points omit Γ, so they can overstate even the slab's gap, and serve only to compare states. Where a molecule has no bound empty level, its LUMO is a state of its box. The dipole is the whole cell's, and is positive where its positive end is on top.", "in_order": [{"state": "the surface before the step", "is": "a minimum", "lengths_Å": {"Al6–H125": 1.58}, "stiff_vibrations_per_cm": [1946], "bonded_neighbours_Å": {"Al6": "H125 1.58, N17 1.91, N16 1.93, N20 1.93", "H125": "Al6 1.58"}, "bader_charges_e": {"Al6": 2.44, "H125": -0.74}, "gap_eV": {"r²SCAN+rVV10": 4.08, "HSE06-D3(BJ)": 4.86}, "band_edges_from_the_vacuum_eV": {"r²SCAN+rVV10": {"highest_filled": -8.15, "lowest_empty": -4.07}, "HSE06-D3(BJ)": {"highest_filled": -8.65, "lowest_empty": -3.79}}, "dipole_e_Å": -0.35}, {"state": "the arriving gas", "is": "a molecule of GeH₄", "lengths_Å": {"Ge127–H128": 1.52}, "stiff_vibrations_per_cm": [2165, 2175, 2175, 2176], "bonded_neighbours_Å": {"Ge127": "H128 1.52, H130 1.52, H131 1.52, H129 1.52", "H128": "Ge127 1.52"}, "bader_charges_e": {"Ge127": 1.32, "H128": -0.33}, "homo_lumo_gap_eV": {"r²SCAN+rVV10": 8.5, "HSE06-D3(BJ)": 8.66}}, {"state": "the path's start", "is": "a minimum", "energy_eV": -0.96, "lengths_Å": {"H128–H125": 3.04, "Ge127–H128": 1.59, "Al6–H125": 1.59, "Ge127–Al6": 4.42}, "stiff_vibrations_per_cm": [1904, 2094, 2203, 2240, 2241], "bonded_neighbours_Å": {"Al6": "H125 1.59, N17 1.91, N20 1.92, N16 1.93", "H125": "Al6 1.59", "Ge127": "H130 1.51, H129 1.51, H131 1.51, H128 1.59", "H128": "Ge127 1.59, Al10 1.78"}, "bader_charges_e": {"Al6": 2.44, "H125": -0.75, "Ge127": 1.38, "H128": -0.58, "sum over the atoms from the gas": 0.01}, "gap_eV": {"r²SCAN+rVV10": 4.22, "HSE06-D3(BJ)": 5.0}, "dipole_e_Å": 0.25, "other_bonds_since_the_reactants": "Al10–H128 formed"}, {"state": "saddle 1", "is": "a saddle", "energy_eV": -0.01, "lengths_Å": {"H128–H125": 1.02, "Ge127–H128": 1.87, "Al6–H125": 1.71, "Ge127–Al6": 4.04}, "angles_deg": {"Ge127–H128–H125": 150, "Al6–H125–H128": 106}, "imaginary_wavenumber_per_cm": 560, "stiff_vibrations_per_cm": [1326, 1555, 2071, 2171, 2187], "bonded_neighbours_Å": {"Al6": "H125 1.71, N17 1.87, N20 1.87, N16 1.89", "H125": "Al6 1.71", "Ge127": "H131 1.52, H130 1.52, H129 1.53, H128 1.87, Al10 2.67", "H128": "Ge127 1.87"}, "bader_charges_e": {"Al6": 2.45, "H125": -0.5, "Ge127": 0.59, "H128": 0.03}, "gap_eV": {"r²SCAN+rVV10": 3.57, "HSE06-D3(BJ)": 4.17}, "dipole_e_Å": -0.04, "other_bonds_since_the_reactants": "Al10–Ge127 formed"}, {"state": "intermediate 1", "is": "a minimum", "energy_eV": -0.5, "lengths_Å": {"H128–H125": 0.78, "Ge127–H128": 2.81, "Al6–H125": 1.93, "Ge127–Al6": 4.1}, "other_bonds_since_the_reactants": "Al10–Ge127 formed"}, {"state": "saddle 2", "is": "a saddle", "energy_eV": -0.34, "lengths_Å": {"H128–H125": 0.76, "Ge127–H128": 3.85, "Al6–H125": 2.49, "Ge127–Al6": 3.82}, "angles_deg": {"Ge127–H128–H125": 88, "Al6–H125–H128": 78}, "imaginary_wavenumber_per_cm": 203, "stiff_vibrations_per_cm": [2007, 2141, 2153, 4131], "bonded_neighbours_Å": {"Al6": "N20 1.83, N17 1.83, N16 1.85", "H125": "H128 0.76", "Ge127": "H129 1.52, H130 1.52, H131 1.56, Al10 2.46", "H128": "H125 0.76"}, "bader_charges_e": {"Al6": 2.47, "H125": 0.01, "Ge127": 0.35, "H128": -0.03}, "gap_eV": {"r²SCAN+rVV10": 3.27, "HSE06-D3(BJ)": 3.91}, "dipole_e_Å": -0.21, "other_bonds_since_the_reactants": "Al10–Ge127 formed"}, {"state": "the path's end", "is": "a minimum", "energy_eV": -1.19, "lengths_Å": {"H128–H125": 0.76, "Ge127–H128": 5.31, "Al6–H125": 3.75, "Ge127–Al6": 3.12}, "stiff_vibrations_per_cm": [1455, 2138, 2153, 4081], "bonded_neighbours_Å": {"Al6": "H131 1.80, N20 1.86, N17 1.86, N16 1.89", "H125": "H128 0.76", "Ge127": "H130 1.53, H129 1.53, H131 1.73, Al10 2.54", "H128": "H125 0.76"}, "bader_charges_e": {"Al6": 2.46, "H125": 0.0, "Ge127": 0.48, "H128": -0.02}, "gap_eV": {"r²SCAN+rVV10": 4.16, "HSE06-D3(BJ)": 4.88}, "dipole_e_Å": 0.13, "other_bonds_since_the_reactants": "Al6–H131 and Al10–Ge127 formed"}, {"state": "the surface after the step", "is": "a minimum", "lengths_Å": {"Ge127–Al6": 3.12}, "stiff_vibrations_per_cm": [1461, 2142, 2158], "bonded_neighbours_Å": {"Al6": "H131 1.79, N20 1.86, N17 1.86, N16 1.90", "Ge127": "H130 1.52, H129 1.52, H131 1.74, Al10 2.54"}, "bader_charges_e": {"Al6": 2.46, "Ge127": 0.48}, "gap_eV": {"r²SCAN+rVV10": 3.98, "HSE06-D3(BJ)": 4.7}, "band_edges_from_the_vacuum_eV": {"r²SCAN+rVV10": {"highest_filled": -7.51, "lowest_empty": -3.52}, "HSE06-D3(BJ)": {"highest_filled": -7.93, "lowest_empty": -3.23}}, "dipole_e_Å": -0.01, "other_bonds_since_the_reactants": "Al6–H131 and Al10–Ge127 formed"}, {"state": "the leaving gas", "is": "a molecule of H₂", "lengths_Å": {"H128–H125": 0.74}, "stiff_vibrations_per_cm": [4431], "bonded_neighbours_Å": {"H125": "H128 0.74", "H128": "H125 0.74"}, "bader_charges_e": {"H125": 0.0, "H128": 0.0}, "homo_lumo_gap_eV": {"r²SCAN+rVV10": 10.91, "HSE06-D3(BJ)": 11.49}}]}, "structures": {"about": "Positions in Å of the reacting groups and the atoms that hold them, with the vacuum along +z. The slab is periodic in its plane, so two bonded atoms may be printed a cell apart. The minima and saddles are r²SCAN+rVV10's.", "the path's start": "Al6 3.57 3.12 16.16; Al10 3.58 6.21 15.93; N16 4.48 1.56 15.47; N17 1.79 3.10 15.47; N20 4.48 4.65 15.47; H125 3.58 3.14 17.75; Ge127 3.58 6.23 19.30; H128 3.58 6.18 17.71; H129 3.69 7.71 19.59; H130 2.26 5.59 19.65; H131 4.81 5.42 19.65", "saddle 1": "Al6 3.58 3.14 16.02; Al10 3.58 6.17 16.10; N16 4.47 1.57 15.48; N17 1.80 3.11 15.46; N20 4.50 4.66 15.43; H125 3.56 3.52 17.68; Ge127 3.54 6.11 18.76; H128 3.52 4.54 17.75; H129 3.49 7.62 18.54; H130 2.29 5.70 19.53; H131 4.81 5.77 19.53", "saddle 2": "Al6 3.58 3.12 15.89; Al10 3.57 6.22 16.18; N16 4.48 1.56 15.46; N17 1.80 3.10 15.48; N20 4.49 4.65 15.47; H125 3.00 1.99 18.04; Ge127 3.58 5.80 18.61; H128 3.76 2.00 18.06; H129 4.82 6.18 19.40; H130 2.34 6.20 19.40; H131 3.58 4.24 18.64", "the path's end": "Al6 3.57 3.17 16.03; Al10 3.57 6.17 16.11; N16 4.46 1.58 15.52; N17 1.80 3.11 15.47; N20 4.51 4.66 15.42; H125 3.14 -0.05 17.90; Ge127 3.51 5.16 18.44; H128 3.90 -0.11 17.91; H129 4.75 4.96 19.30; H130 2.31 5.01 19.36; H131 3.51 3.55 17.78"}, "run_times": ["relaxations with the learned potential PET-MAD and D3(BJ) (126 atoms): 29 s on 8 vCPUs (Intel Xeon).", "search for the step's paths with the learned potential PET-MAD and D3(BJ) (131 atoms): 3,398 s on 16 vCPUs (AMD EPYC).", "r²SCAN+rVV10 relaxation in our DFT code, with the learned potential PET-MAD choosing the steps, 3 runs (126 to 131 atoms): 48 to 109 s each on 16 vCPUs (AMD EPYC, AMD EPYC 9755).", "r²SCAN+rVV10 single point in our DFT code, with a search for lower electronic states, 8 runs (126 to 131 atoms): 72 to 448 s each on 16 vCPUs (AMD EPYC, Intel Xeon).", "r²SCAN+rVV10 relaxation of a molecule in our DFT code, with the learned potential PET-MAD choosing the steps, 2 runs (2 to 5 atoms): 11 to 16 s each on 8 vCPUs (AMD EPYC).", "r²SCAN+rVV10 single point of a molecule in our DFT code, with a search for lower electronic states, 2 runs (2 to 5 atoms): 18 to 28 s each on 8 vCPUs (AMD EPYC).", "r²SCAN+rVV10 search for saddles and their ends in our DFT code, with the learned potential PET-MAD choosing the steps (131 atoms): 4,329 s on 16 vCPUs (Intel Xeon 6975P-C).", "rev-vdW-DF2 single point of a molecule in our DFT code, with a search for lower electronic states, 2 runs (2 to 5 atoms): 10 to 17 s each on 8 vCPUs (AMD EPYC).", "RPBE single point of a molecule in our DFT code, with a search for lower electronic states, 2 runs (2 to 5 atoms): 5 to 10 s each on 8 vCPUs (AMD EPYC).", "HSE06-D3(BJ) single point of a molecule in our DFT code, with a search for lower electronic states, 2 runs (2 to 5 atoms): 19 to 20 s each on 8 vCPUs (AMD EPYC, Intel Xeon).", "ωB97M-V single point of a molecule in our DFT code, with a search for lower electronic states, 2 runs (2 to 5 atoms): 35 to 43 s each on 8 vCPUs (AMD EPYC).", "rev-vdW-DF2 single point in our DFT code, with a search for lower electronic states (126 atoms): 51 s on 16 vCPUs (AMD EPYC).", "RPBE single point in our DFT code, with a search for lower electronic states (126 atoms): 41 s on 16 vCPUs (AMD EPYC).", "HSE06-D3(BJ) single point in our DFT code, with a search for lower electronic states (126 atoms): 20 s on one H200.", "ωB97M-V single point in our DFT code, with a search for lower electronic states (126 atoms): 5,198 s on 16 vCPUs (Intel Xeon).", "rev-vdW-DF2 single points on 5 structures in our DFT code, with a search for lower electronic states (131 atoms): 721 s on 16 vCPUs (AMD EPYC).", "RPBE single points on 5 structures in our DFT code, with a search for lower electronic states (131 atoms): 371 s on 16 vCPUs (Intel Xeon).", "HSE06-D3(BJ) single points on 5 structures in our DFT code, with a search for lower electronic states (131 atoms): 2,326 s on 16 vCPUs (AMD EPYC).", "ωB97M-V single points on 5 structures in our DFT code, with a search for lower electronic states (131 atoms): 7,662 s on 16 vCPUs (AMD EPYC).", "r²SCAN+rVV10 force constants by finite differences in our DFT code, 6 runs (126 to 131 atoms): 237 to 1,196 s each on 16 vCPUs (AMD EPYC, Intel Xeon).", "r²SCAN+rVV10 force constants by finite differences in our DFT code, 2 runs (2 to 5 atoms): 30 to 72 s each on 8 vCPUs (AMD EPYC)."]}